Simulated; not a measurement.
{"formula": "PmSnSbO6", "space_group": "P-31c", "property": "refractive index and optical absorption", "method": {"name": "r²SCAN by independent particles, moved to HSE06's gap, without excitons, local fields, phonons or spin–orbit coupling", "program": "our DFT code", "known_error": "We have no test with 4f electrons held in the core, and in our tests on 54 other crystals with direct gaps over 1.2 eV, it missed the refractive index measured below the gap by 3% on average."}, "notes": ["If p, d or f levels of Sb form a band edge, spin–orbit coupling mixes them, which can brighten a weak or forbidden transition, though not one that parity forbids, and can shrink the spread between polarisations. The 4f electrons of Pm are held in the core, so every transition from or to them is missing, and the real crystal can absorb light below these onsets.", "The remaining notes are on the crystal's structure and ground state.", "Pm is calculated as trivalent, with its 4f electrons held in the core, so their moment and levels are left out. Its PAW file is pslibrary's, regenerated with an added f projector that was set by agreement with VASP.", "The gap in r²SCAN is usually too narrow, but the 4f levels that are left out, above all Pr's and Tb's, can really lie inside a wide gap, and make the real one narrower still.", "The ground state's values with spin–orbit coupling are our DFT code's without it, plus the changes that VASP finds in r²SCAN, since our DFT code can't add it with our PAW files that hold 4f electrons in the core."], "structure": {"cell": {"a": 5.322, "c": 10.08}, "sites": [["Pm", "2b", 0, 0, 0], ["Sn", "2c", "1/3", "2/3", 0.25], ["Sb", "2d", "2/3", "1/3", 0.25], ["O", "12i", 0.0107, 0.3682, 0.6403]], "relaxed_in": "r²SCAN", "starting_structure": "a calculated one from the Alexandria database"}, "values": {"refractive_index_at_long_wavelengths": 1.87, "electronic_permittivity": 3.49, "refractive_index_at_589_nm": 1.9, "refractive_index_at_589_nm_by_polarisation": {"across c": 1.91, "along c": 1.87}, "birefringence_at_long_wavelengths": 0.038, "birefringence_at_589_nm": 0.039, "abbe_number": 46, "onset_of_direct_absorption_at_1_per_μm_eV": 5.3, "onset_above_band_gap_eV": 0.3, "onset_of_direct_absorption_at_10_per_μm_eV": 5.99, "direct_absorption_at_589_nm_per_μm": 0, "efficiency_of_an_ideal_solar_cell_0.5_μm_thick_by_direct_absorption_percent": 0.0}, "ground_state": {"method": "r²SCAN", "program": "our DFT code", "energy_above_hull_meV_per_atom": 11, "magnetic_order_without_4f_moments": "none"}, "notes_on_the_results": {"notes": ["Every transition is moved up by 1.09 eV, which makes the least direct gap 5.08 eV, as in HSE06. The band gap in HSE06 is 5.00 eV, and without phonons nothing is absorbed between the two.", "The transition across r²SCAN's least direct gap, at Γ, is weak: its Kane energy 2|p|²/m is 0.06 eV, as a mean over polarisations (0.09 across c and 0.00 along c). That is summed over the 2 transitions within about 0.03 eV of the lowest. The first transition at that point whose mean Kane energy is 1 eV or more lies 0.22 eV higher.", "Some polarisation reaches 1 per μm at 5.27 eV, and at 5.35 eV all of them do, a spread of 0.08 eV. By axis, it is first reached at 5.35 eV across c and 5.27 eV along c.", "Up to 12 eV, the mean ε₂, smoothed by 0.1 eV, has peaks of 2.3 at 7.0 eV, 4.2 at 8.6 eV and 4.7 at 10.1 eV.", "The onsets share the error of HSE06's gap. In our tests on crystals other than halides to which it gave 4 to 6 eV, HSE06 missed 14 measured band gaps by 0.4 eV on average, nearly always too narrow, and 28 edges of absorption by as much, either way."]}, "run_times": {"this_property": ["Our DFT code, HSE06 single point with band energies (18 atoms, 32 k-points, bands at 1 k-point): 23 s on 16 vCPUs (AMD EPYC).", "Our DFT code, r²SCAN single point with independent-particle optics (18 atoms, 75 k-points, 140 bands, k·p interpolation between the k-points): 83 s on 4 vCPUs (Intel Xeon).", "Our DFT code, r²SCAN single point with independent-particle optics (18 atoms, 75 k-points, 1 k-point for the optics, 42 empty bands): 23 s on 4 vCPUs (Intel Xeon).", "Together these used 13 vCPU-minutes."]}}